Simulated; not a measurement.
{"formula": "La6As2Se3S", "space_group": "C2/m", "property": "optical response and colour of a metal", "method": {"name": "r²SCAN+rVV10", "program": "dft", "known_error": "In our tests on 21 metals, its reflectance near 633 nm missed the measured one by 4 percentage points in the median, but by 19 to 28 in copper, TiN and AuAl₂, and in an earlier test by 38 in VN."}, "notes": ["The spectrum is that of independent particles, without local fields or spin–orbit coupling. The free electrons' damping isn't calculated, but taken as 0.1 eV. The transitions between bands are smeared by 0.1 eV, and their lifetimes, which would smooth peaks and dips, are left out.", "A reflectance is a flat surface's at normal incidence, and the colour is that of its mirror reflection in daylight. They and ε are means over polarisations. The film is free-standing and has that mean ε, and the sunlight is AM1.5G. The sphere is far smaller than the wavelength, and a value for a range is a mean over photon energy. The dip is the lowest clear local minimum from 390 to 750 nm, and its place is only rough.", "r²SCAN+rVV10 misplaces the f levels of La, so the transitions from or to them are unreliable.", "The lowest plasmon is taken as the first energy at which ε₁ rises through zero with an ε₂ under 2, or under 5 if that zero is sharp. The strongest peak of energy loss can lie far higher."], "structure": {"cell": {"a": 18.774, "b": 4.295, "c": 8.607, "beta": 103.74}, "sites": [["La", "4i", 0.1623, 0, 0.5862], ["La", "4i", 0.1686, 0, 0.0785], ["La", "4i", 0.4987, 0, 0.2606], ["As", "4i", 0.3343, 0, 0.1681], ["Se", "2a", 0, 0, 0], ["Se", "4i", 0.332, 0, 0.666], ["S", "2c", 0, 0, 0.5]], "relaxed_in": "r²SCAN+rVV10", "starting_structure": "a calculated one from the Alexandria database"}, "values": {"unscreened_plasma_energy_of_free_electrons_eV": 3.66, "least_unscreened_plasma_energy_over_polarisations_eV": 3.38, "polarisation_of_plasmon_and_onset": "in the direction in which the crystal conducts best", "lowest_plasmon_eV": 1.67, "interband_onset_eV": null, "width_of_clear_window_above_plasmon_eV": 0.0, "reflectance_percent": {"450 nm": 24, "550 nm": 18, "633 nm": 9, "650 nm": 8}, "permittivity_at_633_nm": {"ε1": 2.7, "ε2": 1.5}, "dip_in_reflectance": {"wavelength_nm": 680, "reflectance_percent": 7}, "interband_ε2": {"0.5 eV": 28, "0.75 eV": 5.8, "1 eV": 2.1, "1.25 eV": 1.3, "1.5 eV": 0.95, "2 eV": 1.4, "3 eV": 4.1, "5 eV": 7.0}, "colour_CIELAB": {"L*": 49, "a*": -12, "b*": -12, "C*": 17}, "sunlight_absorbed_by_an_opaque_piece_percent": 54, "daylight_through_a_10_nm_film_percent": 73, "width_of_hyperbolic_range_eV": 0.0, "absorption_of_a_small_sphere_in_water_um2_per_um3": {"400 to 700 nm": 12, "700 to 1350 nm": 28}, "mean_interband_ε2_from_800_to_2500_nm": 4.9}, "ground_state": {"method": "r²SCAN+rVV10", "program": "dft", "energy_above_hull_meV_per_atom": 7, "magnetic_order": "none"}, "notes_on_the_results": {"notes": ["The free electrons' plasma energy is 3.66 eV (3.9 along b, 3.7 at 38° from a and 3.4 at 25° from c). The plasmon is given for light polarised in the direction in which the crystal conducts best. With the transitions between bands, the lowest plasmon lies at 1.67 eV, where that polarisation's ε₁ rises through zero and ε₂, with the free electrons' part, is 1.3.", "Up to 8 eV, the mean ε₂ of the transitions between bands has local peaks of 5.0 at 2.7 eV and 8.8 at 5.6 eV. For light polarised in the direction in which the crystal conducts best, the ε₂ of the transitions between bands is already over 1 at 0.3 eV, the lowest energy that is looked at, so no onset is given. But it falls under 1 higher up. Counting only energies below 5 eV, it stays there longest from 1.14 eV, and that stretch ends at 1.67 eV. It is over 1 at the plasmon, so no clear window, in which it would stay under 1, opens there.", "Between 0.5 and 5 eV, a small sphere of it in water absorbs with its most prominent peak at 1.45 eV, where its cross-section for each volume is 111 μm² per μm³ and ε is −3.4 + 1.2i for the polarisation that absorbs most. The sphere's plasmon needs ε₁ near −3.5 and a small ε₂.", "From 6.74 eV to 6.93 eV, ε₁ is negative for one polarisation and positive for another. But to count as hyperbolic it has to be larger in size than ε₂ in both, and no such range is 0.05 eV wide. Within that stretch it comes nearest at 6.85 eV, where ε is −0.63 + 8.2i along b and 0.64 + 8.2i at 24° from c."]}, "run_times": {"this_property": ["r²SCAN+rVV10 single point with independent-particle optics (12 atoms, 200 k-points, 100-point k-mesh for the optics, 241 bands, k·p interpolation between the k-points): 1.7 min on 16 vCPUs (AMD EPYC)."]}}